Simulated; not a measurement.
{"formula": "Ag2SnTe2", "space_group": "C2/c", "property": "Mössbauer parameters", "of": {"nucleus": "119Sn"}, "method": {"name": "r²SCAN+rVV10", "program": "dft", "known_error": "In our tests its isomer shifts missed 27 measured ones by 0.12 mm/s on average, and its splittings were typically a quarter off, and too large for tin(II)."}, "notes": ["The parameters are for atoms at rest. Velocities are for the γ ray of 23.87 keV. The splitting has the sign of eQVzz, for the excited level's tabulated quadrupole moment Q of −132 mb (Stone, IAEA, INDC(NDS)-0833, 2021).", "The isomer shift is against CaSnO₃ or SnO₂, from the density at the nucleus by a straight line that is fitted to the measured shifts of 27 sites. How well it ranks similar crystals hasn't been tested.", "Spin–orbit coupling is left out, which can move the gradients at and beside Sn and Te. In our tests it moved some heavy elements' by next to nothing, and Bi's in Bi₂Se₃ by over half.", "The remaining notes are on the crystal's structure and ground state.", "r²SCAN+rVV10 puts Cu's and Ag's filled d levels too high, so such a compound's gap is typically 0.6 to 1.1 eV too narrow, and can close."], "structure": {"cell": {"a": 8.998, "b": 13.296, "c": 6.329, "beta": 131.1}, "sites": [["Ag", "8f", 0.1679, 0.037, 0.0572], ["Sn", "4e", 0, 0.3907, 0.25], ["Te", "4e", 0, 0.1448, 0.25], ["Te", "4e", 0, 0.6374, 0.25]], "relaxed_in": "r²SCAN+rVV10", "starting_structure": "a calculated one from the Alexandria database"}, "values": {"sites": {"Sn": {"isomer_shift_mm_per_s": 3.59, "quadrupole_splitting_mm_per_s": 0.62, "Vzz_1e21_V_per_m2": -6.9, "asymmetry": 0.7, "Vzz_axis": "at 62° to its shortest bond (to Ag)"}}}, "ground_state": {"method": "r²SCAN+rVV10", "program": "dft", "energy_above_hull_meV_per_atom": 102, "magnetic_order": "none"}, "notes_on_the_results": {"notes": ["By Löwdin's projections, Sn's valence shell holds 1.91 s and 2.03 p electrons, of which the p orbital along the axis of Vzz holds 0.71 electrons, and the two across it 0.66 each on average. These counts move charge from anions to cations, so they compare only between sites with like neighbours, and to about 0.03 electron. In our tests an imbalance of under 0.2 electron followed the gradient poorly. In a few test crystals an s electron was worth about +3.6 mm/s of shift, and a p electron −0.4."]}, "run_times": {"this_property": ["r²SCAN+rVV10 single point with electric field gradients (10 atoms, 144 k-points): 10 s on 16 vCPUs (AMD EPYC).", "r²SCAN+rVV10 single point (10 atoms, 144 k-points): 18 s on 16 vCPUs (AMD EPYC).", "Together these used 7.5 vCPU-minutes."]}}